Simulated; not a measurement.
{"formula": "Ba2Pd3AuIn4", "space_group": "P-4m2", "property": "relaxed structure and formation energy", "method": {"name": "r²SCAN", "program": "dft", "known_error": "On alloys and other crystals with few anions or none in our tests, it missed measured formation enthalpies by 0.05 eV per atom and volumes by 1.5% on average. Its competing phases and elements may have used any of our builds. Put on one zero, their energies agreed within 0.13 meV per atom in nine of ten, but about one magnetic run in fifty ended in another state."}, "notes": ["A learned potential took the relaxation's first steps, and DFT finished it. No distortion of lower symmetry was looked for, except any that an order of spins or orbitals brings, so the crystal may be unstable against one.", "The values with spin–orbit coupling rest on a further run, with no atom moved. All the others leave it out.", "The hull is built from a list of measured and predicted phases of these elements, in the same method. Most of those were relaxed by a learned potential and then loosely by DFT, which in a few left the potential's cell as it was.", "In our tests the cohesive energies of 22 transition metals missed by 0.4 eV per atom on average, and a compound carries its elements' errors in proportion.", "The states at the Fermi level are averaged over about 0.1 eV.", "A label such as Pd1 counts that element's sites, in the structure's order.", "The formation energy is relative to bcc Ba, fcc Pd (ferromagnetic in r²SCAN, unlike the real metal; the moments lower that metal by about 10 meV per Pd atom), fcc Au and tetragonal In.", "Our list of phases has no other structure of this formula, so none was compared."], "values": {"formation_energy_eV_per_atom": -0.667, "energy_above_hull_meV_per_atom": 22, "cohesive_energy_eV_per_atom": 3.61, "band_gap_eV": 0.0, "states_at_fermi_level_per_eV_per_atom": 0.53, "unenhanced_sommerfeld_coefficient_mJ_per_K2_per_mol_of_atoms": 1.26, "density_g_per_cm3": 8.25, "volume_Å3_per_atom": 25.17, "magnetic_order": "none", "formation_energy_with_spin_orbit_eV_per_atom": -0.668, "band_gap_with_spin_orbit_eV": 0.0, "states_at_fermi_level_with_spin_orbit_per_eV_per_atom": 0.54, "dimensions_of_bonding": 3, "is_polar": false, "nearest_neighbours_Å": {"Pd–In": 2.7, "Au–In": 2.76, "Ba–Pd": 3.51}, "neighbours": {"Ba": "6 Pd (2 at 3.51 and 4 at 3.76 Å), 2 Au at 3.51 Å and 9 In (4 at 3.67, 4 at 3.68 and 1 at 3.80 Å)", "Pd1": "4 In at 2.76 Å, 4 Au at 3.46 Å and 4 Ba at 3.51 Å", "Pd2": "5 In (1 at 2.70 and 4 at 2.75 Å) and 4 Ba at 3.76 Å", "Au": "4 In at 2.76 Å, 4 Pd at 3.46 Å and 4 Ba at 3.51 Å", "In1 and In2": "4 Pd at 2.75 Å, 4 In at 3.46 Å and 4 Ba at 3.67 Å", "In3": "3 Pd (1 at 2.70 and 2 at 2.76 Å), 2 Au at 2.76 Å and 5 Ba (4 at 3.68 and 1 at 3.80 Å)"}, "lowest_mixture_of_other_formulas": [{"formula": "BaPd3In2", "space_group": "P6mm", "share_of_atoms": 0.525, "formation_energy_eV_per_atom": -0.707, "structure_is_from": "our own calculations"}, {"formula": "BaAuIn3", "space_group": "I4mm", "share_of_atoms": 0.25, "formation_energy_eV_per_atom": -0.616, "structure_is_by_analogy": true}, {"formula": "BaPdIn2", "space_group": "Cmcm", "share_of_atoms": 0.15, "formation_energy_eV_per_atom": -0.685, "structure_is_from": "the Materials Project"}, {"formula": "BaAu2", "space_group": "P6/mmm", "share_of_atoms": 0.075, "formation_energy_eV_per_atom": -0.816, "structure_is_from": "the Materials Project"}], "energy_above_that_mixture_meV_per_atom": 22}, "structure": {"cell": {"a": 4.898, "c": 10.495}, "sites": [["Ba", "2g", 0, 0.5, 0.2397], ["Pd", "1a", 0, 0, 0], ["Pd", "2g", 0, 0.5, 0.6201], ["Au", "1b", 0.5, 0.5, 0], ["In", "1c", 0.5, 0.5, 0.5], ["In", "1d", 0, 0, 0.5], ["In", "2g", 0, 0.5, 0.8777]], "relaxed_in": "r²SCAN", "before_relaxation": {"source": "a calculated one from the Alexandria database", "space_group": "P-4m2", "cell": {"a": 4.917, "c": 10.7}, "sites": [["Ba", "2g", 0, 0.5, 0.2401], ["Pd", "1a", 0, 0, 0], ["Pd", "2g", 0, 0.5, 0.6219], ["Au", "1b", 0.5, 0.5, 0], ["In", "1c", 0.5, 0.5, 0.5], ["In", "1d", 0, 0, 0.5], ["In", "2g", 0, 0.5, 0.8769]]}}, "notes_on_the_results": {"notes": ["No lower state came from starting with parallel spins."]}, "run_times": {"relaxation_and_ground_state": ["The learned potential PET-MAD, first guess at the structure, which DFT may not use (10 atoms): 14 s on 4 vCPUs (AMD EPYC).", "r²SCAN single point, 5 runs (10 atoms): from 14 s (128 k-points, light settings) to 35 s (384 k-points) on 4 vCPUs (AMD EPYC), summing to 2.3 min.", "r²SCAN relaxation (10 atoms, 144 k-points, 5 steps): 40 s on 4 vCPUs (AMD EPYC).", "r²SCAN relaxation (10 atoms, 384 k-points, 5 steps): 21 s on 16 vCPUs (AMD EPYC).", "r²SCAN single point with band energies (10 atoms, 192 k-points, bands at 101 k-points): 21 s on 16 vCPUs (AMD EPYC).", "r²SCAN single point with density of states (10 atoms, 72 k-points, 576-point k-mesh for the density of states): 41 s on 4 vCPUs (AMD EPYC).", "r²SCAN+SOC single point with density of states (10 atoms, 72 k-points, 576-point k-mesh for the density of states): 46 s on 16 vCPUs (AMD EPYC).", "Together these used 39 vCPU-minutes."]}}